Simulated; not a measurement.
{"property": "core-level binding energies and their shifts (XPS)", "surface": "α-cristobalite SiO₂(101) with 2.4 OSiMe₃ and 2.4 OH per nm²", "species": "Hacac (acetylacetone (enol)), after a reaction on the surface. It has become C6H11O2 (with CH3 from the slab, bonded to the surface's Si). Within the adsorbate 1 O–H bond opened and 1 O–H bond formed. Within the slab 1 Si–C bond opened.", "structure_from": "r²SCAN+rVV10 in our DFT code relaxed it, after a search with a learned potential. That search was for the whole adsorbate and met this product on the way, so other products may lie lower, and the barrier to it wasn't calculated. In that functional it lies at -1.41 eV from the clean slab and the free adsorbate.", "series": ["Core levels of the products of the adsorption of the β-diketones on α-cristobalite SiO₂(101) with 2.4 OSiMe₃ and 2.4 OH per nm², changing the end groups", "Core levels of the products of the adsorption of Hacac on the metals, nitrides and oxides that meet in selective deposition, changing the surface", "Core levels of the products of the adsorption of Hacac on α-cristobalite SiO₂(101), changing how the surface is ended"], "slab": "The slab was cut from the bulk crystal, with two sheets of tetrahedra. Its lowest layers are held at the bulk's places, and their cut bonds are capped with H. Its top was annealed with the learned potential PET-MAD-S 1.6, and r²SCAN+rVV10 then chose among several forms. SiMe₃ took the place of H in half of the silanols. Here its cell has 66 O, 36 Si, 56 H and 17 C in all, on 1.63 nm², which makes 0.61 of the added species per nm². The groups are crowded, and this is one of several ways to place them.", "definition": "A binding energy is the energy that takes one electron out of that atom's core shell, with the other electrons relaxed and the nuclei held, as in the main line of an X-ray photoelectron spectrum (XPS). It counts from the clean face's vacuum level, with the substrate's own lines held where they are on the clean face, as spectra are aligned in practice. A measured spectrum counts from the sample's Fermi level, and so lies several eV lower, so it's the distances between the lines here, the substrate's included, that compare with one. A shift is this line less the other, so that a positive one is a higher binding energy. Its initial-state part is the change in the depth of the shell's Kohn–Sham level without a hole, and its final-state part is the rest, which is negative where the hole is better screened. Satellites, multiplets and vibrations are left out.", "method": "Plane-wave PAW DFT in VASP 6.6.1, in r²SCAN, HSE06 and PBEsol, all on that one structure, with a cutoff of 450 eV, real-space projectors, Gaussian smearing of 0.05 eV, the Γ point, and the Coulomb kernel cut off across the vacuum. The PAW files are O, Si_GW, H and C. Each energy is the difference of two self-consistent total energies, with and without the hole (ΔSCF). The hole is spherical and has no spin, and the rest of the core is frozen. The runs have no spin. The electron leaves the slab. Our own classical correction turns the thin slab, with a hole in every cell, into a thick solid with one hole. It treats the hole as a charge in a layered dielectric (after Komsa and Pasquarello, Phys. Rev. Lett. 110, 095505, 2013), whose permittivity is the slab's own answer to a field in r²SCAN. With a hole the bands' fillings are held, with few or no empty bands, so VASP's warnings of too few bands and of their order are expected. The energy is minimised until a step gains under 3 meV, or for at most 16 steps (twice, if those still gain over 30), in PBEsol from the ground state's orbitals, and then in each other functional from the last one's. That aims at the state which grows out of the ground state, though where the hole pulls an empty level down, electrons can drift into it. Charges are Bader's, from critic2, and count the hole's own. They're only a rough guide to a shift, since a hole makes its atom's basin swell, and the border between two atoms of one element moves easily. So a species' gain of Bader electrons overstates what the hole draws from the slab, most of all where its atom is bonded to the surface. A bond here is a distance within about 0.4 Å of the sum of two covalent radii.", "scale": "The calculation gives only differences, so each functional is made to match one measured line of each element, which no shift depends on: O 1s at 539.9 eV in H2O gas (as given by Ozaki et al., 2016); C 1s at 290.84 eV in CH4 gas (as given by Wang and Chong, 2025); Si 2p3/2 at 107.1 eV in SiH4 gas (our estimate from the 107.3 eV that Ozaki et al., 2016 give for Si 2p, which we take for the doublet's centre).", "known_errors": "Our lab check was on OH, water and small molecules on oxides, half of them on TiO₂. r²SCAN missed 14 measured shifts between two lines of one element in one sample by 0.30 eV on average, or 11% of their mean size (HSE06 by 0.31 eV and PBEsol by 0.29 eV), and by 1.1 at most, and had the right sign in 14 of the 14 of 0.2 eV or more. It missed 4 distances between lines of unlike elements by 0.34 eV on average, or 0.16% (HSE06 by 0.26 eV and PBEsol by 0.53 eV), and by 0.5 at most. That met our own marks. It had no case like this one, with such a species on this sort of substrate, so these values' errors may be larger. On the molecules by which we chose the PAW files, r²SCAN's shifts differed on average from those of all-electron PySCF, whose whole core relaxes, by 0.03 eV for O (2%; 8 molecules; 0.05 eV in the final-state part alone), 0.05 eV for C (1%; 10 molecules; 0.03 eV in the final-state part alone) and 0.18 eV for Si (7%; 6 molecules; 0.11 eV in the final-state part alone). In tests on a few insulators and semiconductors, a line moved by 0.03 eV on average and 0.16 at most with the holes twice as far apart, at the same coverage (21 holes, in PBEsol); by 0.03 eV on average and 0.10 at most with a thicker slab (9 holes, in PBEsol); by 0.01 eV on average and 0.08 at most with a finer k-mesh (15 holes, in PBEsol); by 0.03 eV on average and 0.13 at most with a cutoff of 600 eV and exact projectors (9 holes, in r²SCAN). Between our thin slabs of one compound, the distance of the substrate's own lines from each other varies by up to about 0.4 eV (0.7 in SrTiO₃). No shift of a surface species from a free molecule was checked against measurements, and such a one also has the error of the face's vacuum level. The lines are for this coverage, and include the field of the species in the other cells. In three PBEsol tests outside metals, a quarter of the coverage moved a line by 0.14 to 0.37 eV, or 14 to 27% of the species' change to the vacuum level. A line also depends on its structure: bonds 0.02 Å shorter moved one molecule's Hf 4f by 0.22 eV.", "substrate": {"about": "Its own lines are of a hole on one atom near the clean slab's middle, which is only 7 Å under its outermost atoms, moved by their initial-state shifts to the mean of that element's atoms there.", "binding_energy_eV": {"Si 2p3/2": {"r²SCAN": 107.84, "HSE06": 107.87, "PBEsol": 107.58}, "O 1s": {"r²SCAN": 537.27, "HSE06": 537.23, "PBEsol": 537.22}}, "electronic_permittivity_in_the_slab's_middle_in_r²SCAN": 2.2, "change_of_the_vacuum_level_from_the_clean_face's_in_r²SCAN_eV": -0.1}, "lines": [{"line": "O 1s", "atom": "O1", "which_is": "O in C5H8O2, bonded to C, and to Si of the surface", "atoms_like_it_with_itself": 1, "bond_lengths_ang": {"C": [1.45], "surface Si": [1.64]}, "hydrogen_bonds": ["accepted from O, 1.80 Å from the H"], "height_over_the_clean_face's_outermost_heavy_atom_ang": -1.2, "binding_energy_eV": {"r²SCAN": 536.6, "HSE06": 536.57, "PBEsol": 536.68}, "shifts": [{"from": "the substrate's own line", "eV": {"r²SCAN": -0.66, "HSE06": -0.66, "PBEsol": -0.54}, "initial-state_part_in_r²SCAN_eV": -0.28, "final-state_part_in_r²SCAN_eV": -0.38}, {"from": "free Hacac's O bonded to C", "eV": {"PBEsol": -0.65}, "initial-state_part_in_r²SCAN_eV": 0.08, "final-state_part_in_r²SCAN_eV": -0.69}], "in_r²SCAN": {"bader_charge_without_and_with_the_hole_e": [-1.4, -0.81], "species'_gain_of_bader_electrons_with_the_hole": 0.3, "correction_for_the_hole's_images_already_included_eV": 2.19}}, {"line": "C 1s", "atom": "C2", "which_is": "C in C5H8O2, bonded to O and 2 C, and to C of the surface", "atoms_like_it_with_itself": 1, "bond_lengths_ang": {"O": [1.45], "C": [1.51, 1.52], "surface C": [1.53]}, "height_over_the_clean_face's_outermost_heavy_atom_ang": -0.4, "binding_energy_eV": {"r²SCAN": 291.49, "HSE06": 291.59, "PBEsol": 291.51}, "shifts": [{"from": "free Hacac's C bonded to O and 2 C (the one at 292.87 eV in r²SCAN, 1.25, 1.43 and 1.50 Å from its heavy neighbours)", "eV": {"r²SCAN": -1.37, "HSE06": -1.49, "PBEsol": -1.33}, "initial-state_part_in_r²SCAN_eV": -0.5, "final-state_part_in_r²SCAN_eV": -0.87}], "in_r²SCAN": {"bader_charge_without_and_with_the_hole_e": [0.54, -0.56], "species'_gain_of_bader_electrons_with_the_hole": 0.6, "correction_for_the_hole's_images_already_included_eV": 2.23}}, {"line": "O 1s", "atom": "O3", "which_is": "O in C5H8O2, bonded to H and C", "atoms_like_it_with_itself": 1, "bond_lengths_ang": {"H": [0.98], "C": [1.36]}, "hydrogen_bonds": ["donated to O, 1.80 Å from the H"], "height_over_the_clean_face's_outermost_heavy_atom_ang": -2.5, "binding_energy_eV": {"r²SCAN": 537.25, "HSE06": 537.19, "PBEsol": 537.19}, "shifts": [{"from": "the substrate's own line", "eV": {"r²SCAN": -0.02, "HSE06": -0.04, "PBEsol": -0.03}, "initial-state_part_in_r²SCAN_eV": 0.03, "final-state_part_in_r²SCAN_eV": -0.05}, {"from": "free Hacac's O bonded to H and C", "eV": {"r²SCAN": -1.44, "HSE06": -1.47, "PBEsol": -1.53}, "initial-state_part_in_r²SCAN_eV": -0.67, "final-state_part_in_r²SCAN_eV": -0.77}], "in_r²SCAN": {"bader_charge_without_and_with_the_hole_e": [-1.25, -0.77], "species'_gain_of_bader_electrons_with_the_hole": 0.16, "correction_for_the_hole's_images_already_included_eV": 2.16}}, {"line": "C 1s", "atom": "C4", "which_is": "C in C5H8O2, bonded to 2 C and O", "atoms_like_it_with_itself": 1, "bond_lengths_ang": {"C": [1.34, 1.49], "O": [1.36]}, "height_over_the_clean_face's_outermost_heavy_atom_ang": -1.4, "binding_energy_eV": {"r²SCAN": 290.71, "HSE06": 290.78, "PBEsol": 290.69}, "shifts": [{"from": "free Hacac's C bonded to O and 2 C (the one at 292.87 eV in r²SCAN, 1.31, 1.38 and 1.49 Å from its heavy neighbours)", "eV": {"r²SCAN": -2.16, "HSE06": -2.23, "PBEsol": -2.17}, "initial-state_part_in_r²SCAN_eV": -1.28, "final-state_part_in_r²SCAN_eV": -0.88}], "in_r²SCAN": {"bader_charge_without_and_with_the_hole_e": [0.41, -0.6], "species'_gain_of_bader_electrons_with_the_hole": 0.2, "correction_for_the_hole's_images_already_included_eV": 2.2}}, {"line": "C 1s", "atom": "C5", "which_is": "C in C5H8O2, bonded to 3 H and C", "atoms_like_it_with_itself": 2, "bond_lengths_ang": {"H": [1.09, 1.09, 1.09], "C": [1.49]}, "height_over_the_clean_face's_outermost_heavy_atom_ang": -1.4, "binding_energy_eV": {"r²SCAN": 289.39, "HSE06": 289.4, "PBEsol": 289.33}, "shifts": [{"from": "free Hacac's C bonded to 3 H and C (the one at 291.21 eV in r²SCAN, 1.49 Å from its heavy neighbour)", "eV": {"HSE06": -1.84, "PBEsol": -1.87}, "initial-state_part_in_r²SCAN_eV": -0.85, "final-state_part_in_r²SCAN_eV": -0.97}], "in_r²SCAN": {"bader_charge_without_and_with_the_hole_e": [0.01, -1.14], "species'_gain_of_bader_electrons_with_the_hole": 0.13, "range_of_the_like_atoms'_initial-state_shifts_from_this_one_eV": [0.0, 0.29], "correction_for_the_hole's_images_already_included_eV": 2.18}}, {"line": "C 1s", "atom": "C6", "which_is": "C in C5H8O2, bonded to H and 2 C", "atoms_like_it_with_itself": 1, "bond_lengths_ang": {"H": [1.08], "C": [1.34, 1.51]}, "height_over_the_clean_face's_outermost_heavy_atom_ang": -0.4, "binding_energy_eV": {"r²SCAN": 288.39, "HSE06": 288.43, "PBEsol": 288.46}, "shifts": [{"from": "free Hacac's C bonded to H and 2 C", "eV": {"r²SCAN": -1.75, "HSE06": -1.73, "PBEsol": -1.78}, "initial-state_part_in_r²SCAN_eV": -0.72, "final-state_part_in_r²SCAN_eV": -1.03}], "in_r²SCAN": {"bader_charge_without_and_with_the_hole_e": [0.03, -1.25], "species'_gain_of_bader_electrons_with_the_hole": 0.2, "correction_for_the_hole's_images_already_included_eV": 2.2}}, {"line": "Si 2p3/2", "atom": "Si7", "which_is": "surface Si bonded to O and 2 C, and to O of the species", "atoms_like_it_with_itself": 1, "bond_lengths_ang": {"O": [1.65], "C": [1.85, 1.85], "species O": [1.64]}, "height_over_the_clean_face's_outermost_heavy_atom_ang": -1.4, "binding_energy_eV": {"r²SCAN": 106.35, "HSE06": 106.38, "PBEsol": 106.24}, "shifts": [{"from": "the substrate's own line", "eV": {"r²SCAN": -1.49, "HSE06": -1.49, "PBEsol": -1.34}, "initial-state_part_in_r²SCAN_eV": -1.22, "final-state_part_in_r²SCAN_eV": -0.27}], "in_r²SCAN": {"bader_charge_without_and_with_the_hole_e": [3.0, 2.58], "correction_for_the_hole's_images_already_included_eV": 2.18}}, {"line": "C 1s", "atom": "C8", "which_is": "surface C bonded to 3 H, and to C of the species", "atoms_like_it_with_itself": 1, "bond_lengths_ang": {"H": [1.09, 1.09, 1.09], "species C": [1.53]}, "height_over_the_clean_face's_outermost_heavy_atom_ang": -1.1, "binding_energy_eV": {"r²SCAN": 289.14, "HSE06": 289.16, "PBEsol": 289.11}, "in_r²SCAN": {"bader_charge_without_and_with_the_hole_e": [-0.04, -1.09], "correction_for_the_hole's_images_already_included_eV": 2.19}}], "agreement_of_the_functionals": {"shifts_whose_sign_they_agree_on": 8, "shifts_whose_sign_they_disagree_on": 0, "other_shifts_within_0.1_eV_of_zero_in_one_or_more": 1, "their_mean_span": "0.08 eV, or 7% of the shifts' mean size"}, "clean_face's_top_atoms'_binding_energies_in_r²SCAN_eV": ["C bonded to 3 H and Si, 0.0 Å deep: 289.00", "Si bonded to O and 3 C, 1.4 Å deep: 105.70", "O bonded to H and Si, 3.3 Å deep: 537.76", "Si bonded to 4 O, 4.9 Å deep: 107.86", "O bonded to 2 Si, 2.7 Å deep: 536.72", "C bonded to 3 H and Si, 0.8 Å deep: 288.84", "C bonded to 3 H and Si, 1.9 Å deep: 288.60", "Si bonded to 4 O, 4.3 Å deep: 107.73"], "structure": {"about": "In Å, with z along the outward normal. The atoms with lines are numbered, and the rest of the species and the slab's nearest atoms follow.", "cell_ang": [[12.857, 0.0, 0.0], [-2.052, 12.692, 0.0], [0.0, 0.0, 23.0]], "atoms": ["O1 0.00 0.00 0.00", "C2 0.90 0.84 0.77", "O3 2.09 -0.93 -1.33", "C4 2.77 -0.58 -0.20", "C5 4.17 -1.07 -0.23", "C6 2.24 0.16 0.79", "Si7 -1.63 0.00 -0.22", "C8 1.02 2.20 0.07", "C 0.36 1.00 2.18", "H 4.74 -0.47 -0.95", "H 4.22 -2.11 -0.56", "H 4.64 -0.98 0.75", "H 2.88 0.38 1.63", "H 0.24 0.03 2.66", "H 1.06 1.59 2.78", "H -0.60 1.52 2.17", "H 1.17 -0.64 -1.21", "H 0.11 2.78 0.15", "H 1.84 2.77 0.52", "H 1.25 2.05 -0.98", "O -1.86 -0.95 -1.55", "C -2.25 1.70 -0.61", "C -2.51 -0.82 1.19", "H 5.33 -3.96 0.20", "H 0.12 -2.37 0.57", "H -3.28 1.65 -0.97", "H -1.99 -1.74 1.48", "H -1.64 2.16 -1.39", "H -3.53 -1.08 0.90", "H 2.77 -3.11 1.17", "H -2.23 2.36 0.26", "H -2.57 -0.18 2.07", "H 4.23 -4.53 -1.06", "H 7.01 -0.72 -2.05", "O -0.26 0.27 -3.18", "H 4.60 1.93 0.11", "O 4.39 -0.48 -3.58", "O 3.59 1.59 -2.22", "C 5.24 -4.61 -0.67", "H -5.74 0.33 0.89", "O 3.46 -2.95 -3.16"]}, "run_times": ["the ground state of a slab in VASP, in PBEsol and then r²SCAN and then HSE06, with its answer to a field (175 atoms): 2,420 s on 16 vCPUs (AMD EPYC).", "a core hole of a slab in VASP, in PBEsol and then r²SCAN and then HSE06, 8 runs (175 atoms): 874 to 1,385 s each on 16 vCPUs (AMD EPYC, Intel Xeon)."]}